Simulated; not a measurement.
{"material": "amorphous SiO₂/largely crystalline HfO₂ with an oxide layer of 50% V and 50% Y, at 3.6×10¹⁴ cations/cm²", "family": "thinner and thicker dipole layers between amorphous silica and largely crystalline hafnia", "design": {"dopant": "V", "codopant": "Y", "share": 50, "cations": 4}, "added_cations_1e14_per_cm2": {"V": 1.81, "Y": 1.81}, "method": "Learned potentials made this structure. NEP89 quenched the two films, and PET-MAD relaxed them, and then, with every mass set to 25 u, melted the middle of the stack at 5000 K, held it at 3200 K for 4.5 ps, cooled it to 1400 K in 9 ps and then to 100 K, and relaxed it. r²SCAN in our DFT code at 500 eV (PAW, Γ point, dipole correction) then relaxed it for up to 12 steps, towards 0.12 eV/Å. Atoms tagged 0 stayed where the potentials put them, and those tagged 2 moved as one body. The undoped stacks' and crystalline oxides' values were calculated beforehand in our DFT code, with the same PAW files. A threshold shift is the vacuum step of a blank, which is the same stack with a layer of HfO₂, less this stack's. The blank's layer has as many cations as this one. What HSE06 adds to the blank is taken from a blank with eight. No cell was tested for whether bonds still join the silica to the hafnia.", "check_against_measurements": {"summary": "At these doses this method failed its check, on La, Al and Y. With 4 cations their shifts from the blank were 0.165 V off (root mean square), where predicting no shift gives 0.166, and with 12 they were 0.37 V off, against 0.29. From the stack with no layer, which wasn't the check's zero, they were 0.05 and 0.20 V off. At both doses the three came out in the measured order, and differences between them were 0.04 and 0.31 V off, against 0.26 and 0.47 for predicting none. The measured values were interpolated or scaled from other doses. The other elements, and the gap, thickness and energy, are unchecked.", "properties": {}}, "limits": "There is no silicon channel, gate metal or fixed charge, and the layer was put at the interface by hand. The potentials have no explicit long-range electrostatics. PET-MAD's energies favour large dipoles more than r²SCAN's do, so it probably exaggerates differences between layers. The slab's free faces can set its gap. The melt's height is fixed by an assumed volume for each oxide, which the added thickness mostly repeats.", "zero_of_the_shifts": "The blank only adds HfO₂ to HfO₂, which should shift nothing, yet its vacuum step lies 0.21 ± 0.05 V from that of the stack with no layer, for an unknown cause. So the zero of these shifts is unsure by about that much, and those from the blank were mostly more negative than the measured ones. This layer's mean shift is negative from the blank and positive from the stack with no layer, so the calculation doesn't show which way it moves a threshold.", "cells": 128, "threshold_shift_V": {"mean": -0.202, "standard_error": 0.075}, "added_thickness_angstrom": {"mean": 1.559, "standard_error": 0.025}, "slab_gap_r2SCAN_plus_HSE06_opening_eV": {"mean": 3.471, "standard_error": 0.049}, "energy_per_cation_from_crystalline_oxide_eV": {"mean": -0.213, "standard_error": 0.064}, "single_cells_shifts_V": [0.68, -1.4, -0.03, 0.86, 0.08, 0.3, 0.41, 0.49, -0.64, -0.13, -0.67, 0.54, -1.3, -1.35, 0.47, -0.87, -0.22, -0.78, 0.03, 1.16, 0.26, -0.42, -1.04, -0.16, -1.26, 0.15, -0.26, -1.38, -0.47, 0.59, -0.27, -0.87, 0.06, -1.55, 0.31, -0.22, -0.27, 0.87, -1.1, -0.18, 0.31, 1.41, -0.4, 0.28, 0.01, -0.68, 0.42, 0.74, -0.78, 1.32, -0.93, -0.46, 1.65, -0.78, -0.68, -0.51, -1.85, -2.73, -0.14, -0.76, -0.05, -1.26, -0.1, 0.77, -0.24, -0.64, -1.96, 0.06, 1.29, 0.49, 0.15, 0.25, 0.66, 0.22, -0.73, -0.94, 0.83, -0.25, -1.32, -0.47, -0.22, -0.1, -0.26, -0.09, 0.85, -0.9, -0.55, -0.96, 1.12, 0.16, 1.9, 1.47, -0.24, 0.02, -0.41, 0.06, -1.89, -0.85, -0.83, 0.61, 0.66, -0.97, 0.28, -0.33, 0.75, 0.15, 0.8, 0.36, -1.05, -0.17, -0.23, 0.38, -1.97, -0.74, -1.85, 1.44, -0.74, -0.1, -1.81, -0.37, -0.43, -1.48, -0.08, 0.84, -1.59, -0.04, 0.67, 0.24], "report": "Means over 128 cells, each ± its standard error. Learned potentials melted, quenched and relaxed them, and r²SCAN relaxed their middles further.\nThreshold shift from the blank: −0.20 ± 0.08 V. Single cells scatter by 0.85 V, with quartiles of −0.76, −0.18 and +0.32 V.\nThat is a dipole of −0.15 ± 0.06 D for each added cation, counted positive where the hafnia's side is positive.\nFrom the stack with no layer, the shift would be +0.01 ± 0.07 V. At this dose that zero came nearer the measurements, on the three elements that were compared. The two zeros give opposite signs here.\nFormal ionic charges on the same atoms, with no electronic screening, would give −0.16 ± 0.33 V from the blank.\nIn 4 of the cells, HSE06 at fixed atoms moves the shift by +0.00 ± 0.01 V. That isn't included.\nNo measured shift was compared for V.\nMeasured with Y alone, in other stacks: −0.14 V for 0.1 nm of its oxide, and −0.22 V for 0.7 nm (Zheng et al., IEEE Transactions on Electron Devices, 2022).\nV: effective coordination number 3.9, with V–O bonds of 1.73 Å. Of its oxygens, 23% also bind Si and 60% Hf. Its depths have a standard deviation of 1.5 Å.\nY: effective coordination number 5.0, with Y–O bonds of 2.25 Å. Of its oxygens, 41% also bind Si and 61% Hf. Its depths have a standard deviation of 1.6 Å.\nAgainst the stack with no layer, Si–O–Si bridges change by −0.7 ± 0.2 a cell, and oxygens on just one Si by +1.4 ± 0.4. Against the blank, whose HfO₂ itself opens about two bridges, they change by +0.9 ± 0.2 and −1.8 ± 0.4.\nThickness added to the stack with no layer: +1.56 ± 0.03 Å. The melt was held 1.53 Å taller, by an assumed 42.1 Å³ for each added cation with its oxygen, so this thickness mostly repeats an input.\nGap of the whole slab: 3.47 ± 0.05 eV, against 5.13 in the blank. It is r²SCAN's mean of 2.26 eV, plus the 1.21 eV that HSE06 adds in 4 of the cells.\nIn r²SCAN the highest filled state lies 95% on O, with 34% in the two unmelted outer layers. In r²SCAN the lowest empty state lies 70% on V, 27% on O, with 0% in the two unmelted outer layers. A state's shares are as our DFT code divides it among the atoms, and another division would give other shares.\nEnergy to take in a cation from V₂O₅ (space group 59, relaxed in r²SCAN in VASP) and Y₂O₃ (space group 206, relaxed in r²SCAN in VASP): −0.21 ± 0.06 eV. It includes what the fast quench leaves in the glass.\nThe blank's layer has as many cations as this one. What HSE06 adds to the blank is taken from a blank with eight. No cell was tested for whether bonds still join the silica to the hafnia.\nr²SCAN's root mean square force on the melted atoms was 0.19 eV/Å before it relaxed them. The largest force left in a cell has a median of 0.10 eV/Å, and is at most 1.03.", "run_times": ["melt and quench of 2 cells with the learned potential PET-MAD, 64 runs (156 atoms): 1,928 to 7,287 s each on 4 vCPUs (AMD EPYC, Intel Xeon).", "r²SCAN relaxation in our DFT code, 128 runs (156 atoms): 80 to 894 s each on 16 vCPUs (AMD EPYC, Intel Xeon).", "HSE06 single point in our DFT code, 4 runs (156 atoms): 507 to 569 s each on 16 vCPUs (AMD EPYC)."]}